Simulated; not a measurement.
{"formula": "BaBi2Se4", "space_group": "Cmcm", "property": "refractive index and optical absorption", "method": {"name": "r²SCAN with spin–orbit coupling, by independent particles, with the shift that would give HSE06's gap without the coupling, and without excitons, local fields or phonons", "program": "dft", "known_error": "In our tests it missed 15 measured gaps of compounds of Tl, Pb or Bi by 0.4 eV on average, mostly too low, and eight refractive indices were 4% too high."}, "notes": ["Each transition is smeared by 0.1 eV, which limits how well an onset is placed.", "The remaining notes are on the crystal's structure and ground state.", "The ground state's two gaps alone don't show whether spin–orbit coupling has inverted the bands.", "Without spin–orbit coupling, the gap in r²SCAN+rVV10 of a compound of Pb, Bi or Po can be far wider than the real one, as it is in PbTe and Bi₂Te₃.", "With spin–orbit coupling a gap in r²SCAN+rVV10 is usually too narrow, unless the bands are inverted, so it needn't be nearer the real one than the gap without."], "caution": "The crystal's structure or ground state is in some doubt; see the notes after the results.", "structure": {"cell": {"a": 4.261, "b": 13.914, "c": 14.407}, "sites": [["Ba", "4c", 0, 0.1114, 0.25], ["Bi", "8f", 0, 0.3655, 0.0689], ["Se", "4a", 0, 0, 0], ["Se", "4c", 0, 0.4427, 0.25], ["Se", "8f", 0, 0.2687, 0.6146]], "relaxed_in": "r²SCAN+rVV10", "starting_structure": "a calculated one from the Alexandria database"}, "values": {"refractive_index_at_long_wavelengths": 3.89, "electronic_permittivity": 15.1, "refractive_index_at_589_nm": 4.38, "refractive_index_at_589_nm_by_polarisation": {"along a": 4.65, "along b": 4.23, "along c": 4.25}, "birefringence_at_long_wavelengths": 0.354, "birefringence_at_589_nm": 0.415, "abbe_number": null, "onset_of_direct_absorption_at_1_per_μm_eV": 0.66, "onset_above_band_gap_eV": 0.21, "onset_of_direct_absorption_at_10_per_μm_eV": 1.49, "direct_absorption_at_589_nm_per_μm": 34, "efficiency_of_an_ideal_solar_cell_0.5_μm_thick_by_direct_absorption_percent": 10.8}, "ground_state": {"method": "r²SCAN+rVV10", "program": "dft", "energy_above_hull_meV_per_atom": 39, "magnetic_order": "none"}, "notes_on_the_results": {"notes": ["Every transition is moved up by 0.20 eV, which without the coupling would make the least direct gap 1.11 eV, as in HSE06. The coupling narrows r²SCAN's least direct gap by 0.66 eV, to 0.25 eV, which the shift makes 0.45 eV. It narrows r²SCAN's band gap by 0.66 eV, and the same change turns the 1.11 eV in HSE06 into 0.45 eV.", "The polarisations' onsets lie close together: their spread, from where one reaches 1 per μm to where all do, is 0.06 eV.", "Up to 7 eV, the mean ε₂, smoothed, has a peak of 18 at 2.6 eV.", "Light of 589 nm lies above the direct gap, so the index there is the real part of a complex one, which we haven't tested and which can change fast with the wavelength. The mean index doesn't rise from 656 nm to 486, where it is 4.36 and 4.11, so it has no Abbe number.", "Sunlight (AM1.5G) offers 66.8 mA/cm² above the band gap of 0.45 eV, of which a film 500 nm thick on a mirror, with no reflection at its front, absorbs 61.2. With only the radiative loss of a perfect absorber with that gap, a film's efficiency would be 10.8%.", "Without the coupling, by the same functional and shift, absorption would reach 1 per μm at 1.37 eV, which is 0.26 eV above its band gap of 1.11 eV; the spread between polarisations would be 0.15 eV; at 589 nm the absorption would be 12 per μm and the index 4.49; a film's efficiency would be 26.4%.", "The remaining notes are on the crystal's structure and ground state.", "The crystal lies 39 meV per atom above another structure of this formula, one built by analogy with a form of BaBi₂S₄, in space group P-6."]}, "run_times": {"this_property": ["r²SCAN single point, 2 runs (14 atoms): 14 s (96 k-points) and 28 s (24 k-points) on 4 vCPUs (AMD EPYC).", "r²SCAN single point with band energies, 2 runs (14 atoms, 80 k-points): 25 s (bands at 11 k-points) and 83 s (bands at 84 k-points) on 4 vCPUs (Intel Xeon).", "HSE06 single point with band energies (14 atoms, 40 k-points, bands at 5 k-points): 31 s on 32 vCPUs (AMD EPYC).", "r²SCAN+SOC single point with band energies (14 atoms, 48 k-points, with a search for the band edges over many further k-points): 34 s on 16 vCPUs (AMD EPYC).", "r²SCAN+SOC ground state and band symmetries (14 atoms, 72 k-points): 3.4 min on 16 vCPUs (AMD EPYC).", "r²SCAN+SOC single point with independent-particle optics (14 atoms, 180 k-points, 1,440-point k-mesh for the optics, 170 empty bands): 70 min on 32 vCPUs (AMD EPYC).", "r²SCAN single point with independent-particle optics (14 atoms, 180 k-points, 1,440-point k-mesh for the optics, 85 empty bands): 6.9 min on 16 vCPUs (AMD EPYC).", "r²SCAN single point with independent-particle optics (14 atoms, 80 k-points, 85 empty bands): 20 min on 4 vCPUs (AMD EPYC).", "Together these used 42 vCPU-hours."]}}